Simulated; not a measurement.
{"formula": "Sc4CoRh2Ga", "space_group": "R-3m", "property": "plasma frequency and Fermi velocity", "method": {"name": "r²SCAN", "program": "The DFT code and BoltzTraP2 26.3.1", "known_error": "In our tests on 28 metals, its plasma frequencies missed the measured ones by 13% in the median and were mostly too high, most of all in the magnets Fe and FeSn, at 1.7 and 2.6 times the measured."}, "notes": ["BoltzTraP2 interpolated the bands from 515 irreducible k-points. The sums over the Fermi surface are at 300 K, without spin–orbit coupling. The plasma frequency is Drude's, unscreened. All electrons are taken to have one mean free path λ, which isn't calculated. Correlations that make electrons heavier are left out.", "These are the figures of the magnetic order that is given, and can change much with that order.", "The remaining notes are on the crystal's structure and ground state.", "r²SCAN puts the magnetic metals Cr, Fe and Co too low in energy beside many of their compounds, so one that has been made can seem unstable, most of all where that element is among its competing phases.", "r²SCAN can give a metal moments that are too large, or that the real one lacks, and can choose the wrong order."], "structure": {"cell": {"a": 4.572, "c": 22.479}, "sites": [["Sc", "6c", 0, 0, 0.1209], ["Sc", "6c", 0, 0, 0.3717], ["Co", "3a", 0, 0, 0], ["Rh", "6c", 0, 0, 0.2497], ["Ga", "3b", 0, 0, 0.5]], "relaxed_in": "r²SCAN", "starting_structure": "a calculated one from the Alexandria database"}, "values": {"plasma_frequency_eV": 2.43, "rms_fermi_velocity_1e5_m_per_s": 2.92, "resistivity_times_mean_free_path_1e-16_ohm_m2": 26.4, "lowest_plasma_frequency_eV": 1.77, "highest_plasma_frequency_eV": 2.7, "resistivity_times_mean_free_path_along_best_axis_1e-16_ohm_m2": 21.6, "resistivity_times_mean_free_path_along_worst_axis_1e-16_ohm_m2": 47.5}, "ground_state": {"method": "r²SCAN", "program": "dft", "energy_above_hull_meV_per_atom": 55, "magnetic_order": "antiferromagnetic"}, "notes_on_the_results": {"notes": ["The plasma frequency is 2.70 eV in the ab plane and 1.77 along c, with a root mean square of 2.43. On their own k-mesh, these sums have 0.45 states per eV and atom at the Fermi level.", "The resistivity times λ is 21.6 × 10⁻¹⁶ Ω m² in the ab plane and 47.5 along c, with a harmonic mean of 26.4."]}, "run_times": {"this_property": ["r²SCAN single point with band energies, 8 runs (16 atoms, 432 k-points, spin-polarised): from 29 s (bands at 42 k-points) to 82 s (bands at 320 k-points) on 16 vCPUs, summing to 7.3 min.", "BoltzTraP2, band interpolation and Boltzmann transport, 4 runs (16 atoms, 12 bands): from 3 s (42 irreducible k-points) to 5 s (515 irreducible k-points) on 4 vCPUs (AMD EPYC), summing to 15 s.", "Together these used 2.0 vCPU-hours."]}}